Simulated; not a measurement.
{"formula": "BaSrMn2O5", "space_group": "P4/mmm", "property": "lattice thermal conductivity", "of": {"temperature_K": 300}, "method": {"name": "the phonons' Boltzmann equation with three-phonon, four-phonon and isotope scattering but none by spins, and wave-like tunnelling between branches, on forces from r²SCAN+U", "program": "The DFT code, phono3py 4.13 and FourPhonon 1.3, with our own scripts for the force constants", "known_error": "In our test of r²SCAN near 300 K on 44 crystals that are bonded in three dimensions, it lay typically 13% above single crystals' measured values and 50% above polycrystals', and one in ten was off by a factor of 2. None of those was a metal or a magnet, or held hydrogen."}, "notes": ["Ba and Sr are ordered here on sites with like surroundings, over which a real sample may mix them at random. The conductivity is the ordered model's. Scattering by disorder is left out, so the disordered alloy's may be several times lower, above all where it mixes unlike masses.", "The conductivity is a mean over directions, for the perfect lattice as it is at 0 K, whether or not that survives to this temperature.", "The force constants were fitted to the forces in 46 randomly displaced supercells, with Born charges found by perturbation theory with PBEsol+U, on the crystal as relaxed in that, with a U of 3.9 eV on Mn.", "The forces are those of the antiferromagnetic state that was calculated, at 0 K. Heat that the spins carry is left out, and so is their scattering of phonons. That scattering would lower the lattice's part, above all where the spins are disordered. In our test at 300 K, MnF₂, MnO and MnTe, and NiO and Fe₂O₃ with a U, came out at 0.7 to 1.4 times their measured conductivities, but Cr₂O₃ at 3.4 times.", "The strongest bonds set the cubic forces' share, which says little of a loosely held atom.", "The carriers' medians are weighted by the heat that each mode carries, and that of the free path needn't be the product of the other two. These medians follow whichever modes still carry the heat, so more scattering can raise them.", "Branches are counted from the lowest at each wavevector.", "The phonons' mesh has 1,183 wavevectors, and a listed mode's share of the heat is that of all its equivalent wavevectors together. The modes nearest Γ also stand for the longer waves that the mesh misses, so their shares, and those of the lowest frequencies, depend on the mesh.", "Tunnelling between branches is in the conductivity, and is left out of the shares of the heat and of the medians.", "The heat capacity and the diffusivity too are the vibrations' alone.", "Wavevectors q are in the reciprocal axes of the conventional cell.", "The remaining notes are on the crystal's structure and ground state.", "In our tests on oxides, the gap in r²SCAN with a U missed measured ones by 0.5 eV on average, and was about as often too wide as too narrow.", "r²SCAN+U can choose the wrong magnetic order, or give one to a crystal that really has none."], "structure": {"cell": {"a": 3.866, "c": 7.925}, "sites": [["Ba", "1a", 0, 0, 0], ["Sr", "1b", 0, 0, 0.5], ["Mn", "2h", 0.5, 0.5, 0.2542], ["O", "1c", 0.5, 0.5, 0], ["O", "4i", 0, 0.5, 0.2871]], "relaxed_in": "r²SCAN+U (U = 1.7 eV on Mn)", "starting_structure": "a calculated one from the Alexandria database"}, "values": {"conductivity_W_per_m_K": 8.6, "conductivity_by_axis_W_per_m_K": {"a": 10, "b": 10, "c": 5.7}, "isotopically_pure_conductivity_W_per_m_K": 8.6, "conductivity_in_100_nm_grains_W_per_m_K": 5.4, "conductivity_by_axis_within_one_100_nm_grain_W_per_m_K": {"a": 6.4, "b": 6.4, "c": 3.2}, "frequency_below_which_heat_is_carried_in_100_nm_grains_cm-1": {"50%": 119, "90%": 285}, "percent_of_heat_by_the_lowest_three_branches_in_100_nm_grains": 47, "lattice_thermal_diffusivity_mm2_per_s": 3.3, "isochoric_heat_capacity_MJ_per_m3_K": 2.59, "heat_carriers": {"median_free_path_nm": 48, "median_speed_km_per_s": 3.3, "median_lifetime_ps": 14, "percent_of_heat_capacity_that_carries_half_the_heat": 0.73}, "frequency_below_which_heat_is_carried_cm-1": {"50%": 69, "90%": 264}, "percent_of_heat_by_frequency_cm-1": {"0 to 50": 32, "50 to 100": 32, "100 to 150": 10, "150 to 200": 5, "200 to 250": 9, "250 to 300": 7, "300 to 350": 2, "over 350": 3}, "percent_of_heat_by_branch": {"1": 17, "2": 25, "3": 24, "4": 3, "5": 3, "6": 3, "7 to 27": 25}, "modes_that_carry_the_most_heat": [{"branch": 2, "at": "q = (1/13, 0, 0)", "equivalent_wavevectors": 4, "frequency_cm-1": 31, "speed_km_per_s": 4.5, "lifetime_ps": 110, "percent_of_heat": 6.0}, {"branch": 3, "at": "q = (1/13, 0, 0)", "equivalent_wavevectors": 4, "frequency_cm-1": 44, "speed_km_per_s": 6.4, "lifetime_ps": 48, "percent_of_heat": 5.4}, {"branch": 1, "at": "q = (1/13, 0, 1/7)", "equivalent_wavevectors": 8, "frequency_cm-1": 32, "speed_km_per_s": 3.4, "lifetime_ps": 69, "percent_of_heat": 3.5}, {"branch": 3, "at": "q = (1/13, 0, 1/7)", "equivalent_wavevectors": 8, "frequency_cm-1": 55, "speed_km_per_s": 5.8, "lifetime_ps": 24, "percent_of_heat": 3.5}, {"branch": 2, "at": "q = (1/13, 0, 1/7)", "equivalent_wavevectors": 8, "frequency_cm-1": 37, "speed_km_per_s": 4.1, "lifetime_ps": 45, "percent_of_heat": 3.4}, {"branch": 3, "at": "q = (0, 0, 1/7)", "equivalent_wavevectors": 2, "frequency_cm-1": 34, "speed_km_per_s": 5.5, "lifetime_ps": 92, "percent_of_heat": 3.4}, {"branch": 3, "at": "q = (1/13, 1/13, 0)", "equivalent_wavevectors": 4, "frequency_cm-1": 68, "speed_km_per_s": 6.6, "lifetime_ps": 30, "percent_of_heat": 3.0}, {"branch": 3, "at": "q = (1/13, 1/13, 1/7)", "equivalent_wavevectors": 8, "frequency_cm-1": 73, "speed_km_per_s": 5.9, "lifetime_ps": 18, "percent_of_heat": 2.5}], "heat_capacity_weighted_anharmonic_linewidth_percent_of_frequency": 1.8, "cubic_forces_at_classical_thermal_displacements_percent_of_harmonic": 16, "four_phonon_percent_of_heat_carrying_phonons_scattering": 5, "tunnelling_percent_of_conductivity": 3}, "ground_state": {"method": "r²SCAN+U", "program": "dft", "energy_above_hull_meV_per_atom": 29, "magnetic_order": "antiferromagnetic"}, "notes_on_the_results": {"notes": ["The conductivity would be 6% higher without four-phonon scattering, and unchanged in the relaxation-time approximation.", "Our own correction for the longest sound waves, which phono3py's mesh samples poorly, gives 14% of the conductivity.", "The grains' walls are taken to scatter every phonon. The conductivity in grains includes 0.25 W/(m K) of tunnelling, which was calculated again with the walls' scattering added to the modes' widths. The values by axis within one grain include tunnelling.", "By the fitted force constants, the lowest optical mode at Γ is 111 cm⁻¹, moving the atoms mostly perpendicular to c, with 57% of its kinetic energy on Ba and 34% on Sr; and the lowest mode of the waves that double the cell, at Z, is 64 cm⁻¹, moving the atoms mostly perpendicular to c, with 70% of its kinetic energy on Ba, 18% on Mn and 11% on O. A mode can be low because its atoms are heavy, so these shares needn't show which atom is held most loosely.", "A separate calculation of its harmonic spectrum, by frozen waves, found no imaginary mode at its own wavevectors."]}, "run_times": {"this_property": ["Drawing of randomly displaced supercells: 1 s on 4 vCPUs (Intel Xeon).", "r²SCAN+U single point, 50 runs (spin-polarised): from 16 s (72 atoms, 2×2×2 k-mesh) to 2.1 min (90 atoms, 12 k-points) on 16 vCPUs, summing to 39 min.", "PBEsol+U single point, 5 runs (18 atoms, spin-polarised): from 5 s (36 k-points, light settings) to 14 s (150 k-points) on 4 vCPUs, summing to 48 s.", "PBEsol+U search for the lowest filling of the orbitals, 2 runs (18 atoms, 18 k-points, spin-polarised, light settings): 6 to 7 s each on 4 vCPUs (Intel Xeon).", "PBEsol+U relaxation (18 atoms, 36 k-points, spin-polarised, 6 steps): 15 s on 4 vCPUs (AMD EPYC).", "PBEsol+U single point with band energies (18 atoms, 150 k-points, bands at 45 k-points, spin-polarised): 15 s on 16 vCPUs (Intel Xeon).", "PBEsol+U single point with band energies (18 atoms, 150 k-points, bands at 3 k-points, spin-polarised): 17 s on 4 vCPUs (Intel Xeon).", "PBEsol+U DFPT permittivity and Born charges with their ground state (18 atoms, 96 k-points, further k-points of its own for the field's response, spin-polarised): 48 s on 16 vCPUs (Intel Xeon).", "phono3py and FourPhonon, phonon Boltzmann transport with three-phonon scattering and randomly sampled four-phonon processes, after a fit of force constants to given forces (9 atoms, 1,183 three-phonon q-points): 2.9 min on 16 vCPUs (AMD EPYC).", "Together these used 12 vCPU-hours."]}}